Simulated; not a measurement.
{"formula": "In2GeI8", "space_group": "C2/m", "property": "orbital make-up of the electronic states", "method": {"name": "r²SCAN+rVV10, with Löwdin's projections of the states", "program": "our DFT code", "known_error": "In our tests on 61 crystals, our DFT code and VASP agreed within 0.05 eV on a centre and 1 point on a share nine times in ten, but another choice of orbitals often changes a share by 10 to 60% of itself, and typically moves a centre by 0.1 eV, or by 0.3 for an early metal's d and 0.7 for a metal's p."}, "notes": ["Our DFT code projects the states on free atoms' orbitals, made orthogonal by Löwdin's method, and our own script averages over energy, so counts and shares are approximate.", "A shell's centre is the mean energy of the middle 80% of its filled states, over all its element's atoms, and its marks are the means around their 10% and 90% points. Its count includes its share of the bonds, so a formally empty shell has one too.", "Energies are from the valence-band top, and states are counted down to −17 eV. A shell may have gaps between its marks, so its centre is a mean and needn't be a level. Weight in a distant band can pull a mark far out, and the centre too.", "The shares of the highest filled and the lowest empty state are means over any states that are degenerate with them. Those within 0.3 eV can differ, since a flatter band nearby can outweigh that state.", "The rest of the states lies in shells that aren't named, such as most elements' outer s, or in no orbital, as between the atoms.", "These states are calculated without spin–orbit coupling, which would split I 5p and In 5p.", "The remaining notes are on the crystal's structure and ground state.", "The gap of a halide in r²SCAN+rVV10 is typically 25 to 35% too narrow, by our tests."], "caution": "The crystal's structure or ground state is in some doubt; see the notes after the results.", "structure": {"cell": {"a": 15.064, "b": 8.604, "c": 7.043, "beta": 91.36}, "sites": [["In", "4i", 0.1718, 0, 0.6088], ["Ge", "2a", 0, 0, 0], ["I", "4i", 0.1761, 0, 0.2193], ["I", "4i", 0.3415, 0, 0.7348], ["I", "8j", 0.0767, 0.2475, 0.7532]], "relaxed_in": "r²SCAN+rVV10", "starting_structure": "a calculated one from the Open Quantum Materials Database"}, "values": {"filled_shells": {"In 5s": {"electrons_per_atom": 1.1, "centre_eV": -6.04, "lower_mark_eV": -12.4, "upper_mark_eV": -4.6}, "In 5p": {"electrons_per_atom": 1.6, "centre_eV": null, "lower_mark_eV": null, "upper_mark_eV": -1.8}, "Ge 4s": {"electrons_per_atom": 2.0, "centre_eV": -6.37, "lower_mark_eV": -9.0, "upper_mark_eV": -0.3}, "Ge 4p": {"electrons_per_atom": 1.8, "centre_eV": null, "lower_mark_eV": null, "upper_mark_eV": -1.7}, "I 5p": {"electrons_per_atom": 5.2, "centre_eV": -1.66, "lower_mark_eV": -3.7, "upper_mark_eV": -0.5}}, "shares_within_0.3_eV_of_the_valence_band_top_percent": {"I 5p": 85, "Ge 4s": 13, "In 5p": 1, "the rest": 1}, "shares_within_0.3_eV_of_the_conduction_band_bottom_percent": {"I 5p": 45, "In 5s": 43, "Ge 4p": 2, "In 5p": 1, "the rest": 9}, "shares_of_the_highest_filled_state_percent": {"I 5p": 82, "Ge 4s": 17, "the rest": 1}, "shares_of_the_lowest_empty_state_percent": {"In 5s": 45, "I 5p": 44, "In 5p": 1, "the rest": 9}}, "ground_state": {"method": "r²SCAN+rVV10", "program": "our DFT code", "energy_above_hull_meV_per_atom": 30, "magnetic_order": "none"}, "notes_on_the_results": {"notes": ["Part of In 5p lies far down, among the s bands, which pull its lower mark down to −12.1 eV, and can pull its centre too, which comes out at −5.09 eV, so neither is given as a value.", "Part of Ge 4p lies far down, among the s bands, which pull its lower mark down to −10.6 eV, and can pull its centre too, which comes out at −3.50 eV, so neither is given as a value.", "The remaining notes are on the crystal's structure and ground state.", "The crystal's relaxation moved far from the starting structure."]}, "run_times": {"this_property": ["Our DFT code, r²SCAN+rVV10 single point with density of states (11 atoms, 4×4×4 k-mesh, 8×8×8 k-mesh for the density of states): 84 s on 16 vCPUs (Intel Xeon)."]}}